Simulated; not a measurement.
{"formula": "Sc2MgRh3", "space_group": "P-3m1", "property": "plasma frequency and Fermi velocity", "method": {"name": "r²SCAN", "program": "The DFT code and BoltzTraP2 26.3.1", "known_error": "In our tests on 28 metals, its plasma frequencies missed the measured ones by 13% in the median and were mostly too high, most of all in the magnets Fe and FeSn, at 1.7 and 2.6 times the measured."}, "notes": ["BoltzTraP2 interpolated the bands from 846 irreducible k-points. The sums over the Fermi surface are at 300 K, without spin–orbit coupling. The plasma frequency is Drude's, unscreened. All electrons are taken to have one mean free path λ, which isn't calculated. Correlations that make electrons heavier are left out."], "caution": "The crystal's structure or ground state is in some doubt; see the notes after the results.", "structure": {"cell": {"a": 4.483, "c": 10.973}, "sites": [["Sc", "1a", 0, 0, 0], ["Sc", "1b", 0, 0, 0.5], ["Sc", "2d", "1/3", "2/3", 0.1754], ["Mg", "2d", "1/3", "2/3", 0.665], ["Rh", "2c", 0, 0, 0.2492], ["Rh", "2d", "1/3", "2/3", 0.4181], ["Rh", "2d", "1/3", "2/3", 0.9176]], "relaxed_in": "r²SCAN", "starting_structure": "a calculated one from the Alexandria database"}, "values": {"plasma_frequency_eV": 4.58, "rms_fermi_velocity_1e5_m_per_s": 6.65, "resistivity_times_mean_free_path_1e-16_ohm_m2": 16.4, "lowest_plasma_frequency_eV": 4.26, "highest_plasma_frequency_eV": 4.73, "resistivity_times_mean_free_path_along_best_axis_1e-16_ohm_m2": 15.4, "resistivity_times_mean_free_path_along_worst_axis_1e-16_ohm_m2": 18.7}, "ground_state": {"method": "r²SCAN", "program": "dft", "energy_above_hull_meV_per_atom": 6, "magnetic_order": "none"}, "notes_on_the_results": {"notes": ["The plasma frequency is 4.73 eV in the ab plane and 4.26 along c, with a root mean square of 4.58. On their own k-mesh, these sums have 0.29 states per eV and atom at the Fermi level.", "The resistivity times λ is 15.4 × 10⁻¹⁶ Ω m² in the ab plane and 18.7 along c, with a harmonic mean of 16.4.", "The remaining notes are on the crystal's structure and ground state.", "The crystal lies 6 meV per atom above another structure of this formula, one built by analogy with a form of Sc₂Rh₃Cd, in space group P-3m1 too but with its atoms arranged differently."]}, "run_times": {"this_property": ["r²SCAN single point with band energies (12 atoms, 243 k-points, bands at 60 k-points): 21 s on 4 vCPUs (AMD EPYC).", "r²SCAN single point with band energies, 6 runs (12 atoms, 243 k-points): from 7 s (bands at 119 k-points) to 30 s (bands at 320 k-points) on 16 vCPUs (AMD EPYC), summing to 1.8 min.", "BoltzTraP2, band interpolation and Boltzmann transport, 4 runs (12 atoms, 4 bands): from 6 s (60 irreducible k-points) to 12 s (846 irreducible k-points) on 4 vCPUs (AMD EPYC), summing to 32 s.", "Together these used 32 vCPU-minutes."]}}